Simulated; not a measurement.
{"formula": "InSbSe3", "space_group": "Pnma", "property": "phonon spectrum", "method": {"name": "harmonic phonons by finite displacements in r²SCAN+rVV10", "program": "The DFT code for the forces and phonopy 4.13 for the interpolation, with our own scripts for the force constants and sums", "known_error": "In our tests of r²SCAN on insulators without moments, the highest optical frequency at Γ, without any longitudinal shift, was typically 1.3% from the measured one (91 crystals) and the entropy at 298 K 1.2% (62), with nine in ten within about 6 and 4%, but one soft polar mode was 30% too low."}, "notes": ["The force constants are from frozen waves at 8 distinct wavevectors, on a superlattice that is at least 8 Å across.", "The LO–TO splitting is from Born charges and ε∞ found by perturbation theory with r²SCAN.", "The sums over the modes are given whether or not the crystal survives to each temperature, and leave out anharmonicity and thermal expansion.", "An instability between the calculated wavevectors could be missed, as could a weak one to a uniform strain.", "The Debye temperature is that of a Debye spectrum with the same mean frequency, and can lie far from the usual one, which rests on the sound waves.", "The dispersion's lines are in the reciprocal axes of the conventional cell, and run from Γ up to the wave that doubles the primitive cell. A point with * is interpolated, which is least sure for the lowest branches, and can make a real mode imaginary. At ζ = 0 the longitudinal modes have their shift for that direction. On a superlattice under 10 Å across, a low mode with * can be off by half or more, as one was in our test of HfVGe. Here the interpolation may well make the lowest modes too soft.", "Wavevectors q are in the reciprocal axes of the conventional cell.", "The values leave out spin–orbit coupling.", "The remaining notes are on the crystal's structure and ground state.", "The gap in r²SCAN+rVV10 is typically 20 to 30% too narrow, by our tests."], "caution": "Some of these results are doubtful; see the notes after them.", "values": {"has_imaginary_modes": false, "highest_frequency_cm-1": 223, "optical_frequencies_at_gamma_cm-1": [20, 26, 33, 45, 46, 47, 50, 51, 54, 58, 59, 59, 60, 61, 62, 65, 70, 86, 88, 94, 97, 104, 107, 108, 114, 116, 117, 121, 122, 138, 142, 148, 148, 148, 154, 156, 156, 161, 161, 163, 163, 165, 168, 172, 176, 179, 185, 185, 194, 197, 199, 203, 206, 209, 210, 215, 223], "frequencies_at_zone_boundary_cm-1": {"q = (0, 0, 1/2)": [14, 14, 18, 18, 25, 25, 48, 48, 49, 49, 50, 50, 57, 57, 60, 60, 64, 64, 71, 71, 87, 87, 95, 95, 108, 108, 110, 110, 115, 115, 121, 121, 139, 139, 148, 148, 152, 152, 155, 155, 162, 162, 163, 163, 166, 166, 173, 173, 180, 180, 196, 196, 200, 200, 207, 207, 213, 213, 223, 223], "q = (1/2, 0, 1/2)": [20, 20, 26, 26, 35, 35, 40, 40, 47, 47, 52, 52, 53, 53, 62, 62, 63, 63, 66, 66, 87, 87, 95, 95, 110, 110, 112, 112, 125, 125, 128, 128, 139, 139, 148, 148, 154, 154, 155, 155, 156, 156, 164, 164, 169, 169, 176, 176, 189, 189, 190, 190, 199, 199, 206, 206, 214, 214, 217, 217], "q = (1/2, 0, 0)": [20, 20, 28, 28, 33, 33, 42, 42, 47, 47, 50, 50, 52, 52, 60, 60, 63, 63, 69, 69, 87, 87, 94, 94, 110, 110, 112, 112, 124, 124, 128, 128, 139, 139, 148, 148, 153, 153, 154, 154, 158, 158, 164, 164, 174, 174, 178, 178, 182, 182, 192, 192, 198, 198, 205, 205, 213, 213, 218, 218], "q = (1/2, 1/2, 1/2)": [41, 41, 41, 41, 53, 53, 53, 53, 68, 68, 68, 68, 79, 79, 79, 79, 85, 85, 85, 85, 94, 94, 94, 94, 122, 122, 122, 122, 126, 126, 126, 126, 141, 141, 141, 141, 161, 161, 161, 161, 168, 168, 168, 168, 173, 173, 173, 173, 180, 180, 180, 180, 193, 193, 193, 193, 205, 205, 205, 205], "q = (1/2, 1/2, 0)": [42, 42, 42, 42, 52, 52, 52, 52, 68, 68, 68, 68, 80, 80, 80, 80, 85, 85, 85, 85, 94, 94, 94, 94, 122, 122, 122, 122, 126, 126, 126, 126, 141, 141, 141, 141, 160, 160, 160, 160, 169, 169, 169, 169, 172, 172, 172, 172, 180, 180, 180, 180, 191, 191, 191, 191, 205, 205, 205, 205], "q = (0, 1/2, 0)": [43, 43, 43, 43, 52, 52, 54, 54, 60, 60, 63, 63, 75, 75, 76, 76, 88, 88, 89, 89, 100, 100, 102, 102, 114, 114, 120, 120, 124, 124, 124, 124, 149, 149, 152, 152, 154, 154, 155, 155, 165, 165, 165, 165, 174, 174, 174, 174, 182, 182, 182, 182, 191, 191, 192, 192, 203, 203, 205, 205], "q = (0, 1/2, 1/2)": [44, 44, 44, 44, 50, 50, 55, 55, 61, 61, 61, 61, 75, 75, 76, 76, 88, 88, 90, 90, 101, 101, 102, 102, 114, 114, 119, 119, 123, 123, 125, 125, 149, 149, 152, 152, 155, 155, 156, 156, 162, 162, 166, 166, 172, 172, 177, 177, 178, 178, 181, 181, 192, 192, 195, 195, 202, 202, 205, 205]}, "dispersion_cm-1": {"(ζ, 0, 0)": {"ζ = 0": [0, 0, 0, 20, 26, 33, 45, 46, 47, 50, 51, 54, 59, 59, 59, 60, 61, 62, 65, 70, 86, 88, 97, 99, 104, 107, 108, 114, 117, 121, 122, 125, 138, 142, 148, 148, 153, 154, 156, 157, 161, 163, 163, 165, 168, 172, 176, 179, 185, 185, 193, 194, 197, 199, 203, 206, 209, 213, 215, 223], "ζ = 1/4*": [9, 18, 20, 23, 31, 31, 46, 47, 47, 47, 49, 52, 53, 54, 61, 62, 62, 64, 66, 67, 86, 87, 97, 99, 107, 108, 109, 111, 121, 122, 126, 128, 138, 141, 148, 148, 152, 153, 156, 156, 158, 160, 163, 163, 172, 176, 176, 178, 184, 185, 187, 195, 197, 198, 205, 208, 210, 213, 215, 222], "ζ = 1/2": [20, 20, 28, 28, 33, 33, 42, 42, 47, 47, 50, 50, 52, 52, 60, 60, 63, 63, 69, 69, 87, 87, 94, 94, 110, 110, 112, 112, 124, 124, 128, 128, 139, 139, 148, 148, 153, 153, 154, 154, 158, 158, 164, 164, 174, 174, 178, 178, 182, 182, 192, 192, 198, 198, 205, 205, 213, 213, 218, 218]}, "(0, ζ, 0)": {"ζ = 0": [0, 0, 0, 20, 26, 33, 45, 46, 47, 50, 51, 54, 58, 59, 60, 60, 61, 62, 65, 70, 88, 94, 97, 104, 107, 108, 109, 114, 116, 117, 121, 122, 142, 148, 148, 148, 154, 155, 156, 161, 161, 163, 163, 165, 168, 172, 176, 179, 185, 185, 194, 197, 199, 199, 203, 206, 209, 210, 215, 223], "ζ = 1/4*": [21, 27, 40, 40, 40, 40, 44, 46, 49, 51, 52, 56, 74, 76, 78, 80, 82, 83, 84, 84, 94, 98, 99, 104, 115, 115, 116, 119, 124, 124, 133, 134, 144, 145, 148, 149, 155, 155, 156, 161, 162, 164, 165, 170, 173, 173, 175, 177, 179, 182, 182, 185, 188, 196, 196, 197, 203, 203, 205, 210], "ζ = 1/2": [43, 43, 43, 43, 52, 52, 54, 54, 60, 60, 63, 63, 75, 75, 76, 76, 88, 88, 89, 89, 100, 100, 102, 102, 114, 114, 120, 120, 124, 124, 124, 124, 149, 149, 152, 152, 154, 154, 155, 155, 165, 165, 165, 165, 174, 174, 174, 174, 182, 182, 182, 182, 191, 191, 192, 192, 203, 203, 205, 205]}, "(0, 0, ζ)": {"ζ = 0": [0, 0, 0, 20, 26, 33, 45, 47, 50, 51, 54, 58, 59, 59, 60, 61, 61, 62, 65, 70, 86, 88, 94, 97, 104, 107, 108, 114, 116, 117, 121, 122, 138, 142, 148, 148, 148, 154, 157, 157, 161, 161, 163, 163, 165, 168, 172, 176, 179, 185, 189, 197, 199, 203, 206, 209, 210, 215, 223, 223], "ζ = 1/4*": [7, 10, 14, 18, 24, 31, 46, 47, 50, 50, 54, 54, 55, 58, 60, 61, 63, 64, 69, 71, 86, 87, 95, 96, 106, 107, 108, 114, 115, 116, 121, 122, 138, 141, 148, 148, 149, 154, 155, 156, 161, 161, 163, 163, 165, 167, 171, 177, 178, 182, 192, 197, 200, 202, 207, 208, 211, 214, 223, 223], "ζ = 1/2": [14, 14, 18, 18, 25, 25, 48, 48, 49, 49, 50, 50, 57, 57, 60, 60, 64, 64, 71, 71, 87, 87, 95, 95, 108, 108, 110, 110, 115, 115, 121, 121, 139, 139, 148, 148, 152, 152, 155, 155, 162, 162, 163, 163, 166, 166, 173, 173, 180, 180, 196, 196, 200, 200, 207, 207, 213, 213, 223, 223]}}, "density_of_states": {"bin_width_cm-1": 20, "percent_of_modes": [1, 5, 13, 8, 10, 8, 8, 13, 16, 10, 8, 0]}, "mean_frequency_cm-1": 123, "mean_frequency_by_element_cm-1": {"In": 112, "Sb": 101, "Se": 135}, "debye_temperature_of_the_mean_frequency_K": 236, "widest_gap_cm-1": 0, "zero_point_energy_meV_per_atom": 22.9, "vibrational_free_energy_meV_per_atom": {"50 K": 22, "100 K": 15, "200 K": -12, "298 K": -50, "600 K": -211, "1000 K": -484}, "vibrational_entropy_J_per_K_mol_atoms": {"50 K": 7.3, "100 K": 17.7, "200 K": 32.5, "298 K": 42.0, "600 K": 59.1, "1000 K": 71.8}, "isochoric_heat_capacity_J_per_K_mol_atoms": {"50 K": 10.9, "100 K": 18.9, "200 K": 23.1, "298 K": 24.1, "600 K": 24.7, "1000 K": 24.9}, "isochoric_specific_heat_at_298_K_J_per_g_K": 0.254, "mean_on_site_force_constant_N_per_m": {"In": 108, "Sb": 99, "Se": 96}, "rms_displacement_along_one_axis_at_298_K_Å": null, "rms_displacement_along_one_axis_at_0_K_Å": null, "rms_displacement_by_axis_at_298_K_Å": null}, "structure": {"cell": {"a": 9.744, "b": 4, "c": 13.904}, "sites": [["In", "4c", 0.1481, 0.25, 0.0454], ["Sb", "4c", 0.0288, 0.25, 0.6429], ["Se", "4c", 0.0048, 0.25, 0.8811], ["Se", "4c", 0.161, 0.25, 0.4771], ["Se", "4c", 0.3065, 0.25, 0.2069]], "relaxed_in": "r²SCAN+rVV10", "starting_structure": "a calculated one from the Materials Project"}, "ground_state": {"method": "r²SCAN+rVV10", "program": "dft", "energy_above_hull_meV_per_atom": 0, "magnetic_order": "none"}, "notes_on_the_results": {"notes": ["No mode is imaginary at the wavevectors that were calculated. Between them the interpolation dips to 10i cm⁻¹ in a few modes, which is probably its own error. Calculated directly at q = (0, 1/8, 0), where it gave 8i, the lowest mode is 18 cm⁻¹.", "The optical frequencies at Γ are without the shift of the longitudinal modes, which takes none above the highest.", "The zone's boundary is listed only where a wave doubles the cell. The softest mode there has 50% of its kinetic energy on Se, 26% on Sb and 23% on In, and moves the atoms mostly along a.", "The spectrum has no gap wider than 6 cm⁻¹.", "The displacements are unsettled and may be far off, and the sums at 50 to 200 K are less sure than the rest, since they rest on the longest waves, which the interpolation makes too soft."]}, "run_times": {"this_property": ["r²SCAN+rVV10 single point (20 atoms, 48 k-points): 46 s on 4 vCPUs (AMD EPYC).", "r²SCAN+rVV10 single point, 91 runs: from 21 s (20 atoms, 48 k-points) to 5.2 min (160 atoms, 8 k-points) on 16 vCPUs (AMD EPYC), summing to 1.7 h.", "r²SCAN DFPT permittivity and Born charges with their ground state (20 atoms, 48 k-points, further k-points of its own for the field's response): 12 min on 4 vCPUs (Intel Xeon 6975P-C).", "phonopy, phonon spectrum and thermal properties from given force constants (20 atoms): 8 s on 4 vCPUs (Intel Xeon).", "phonopy, phonon density of states from given force constants (20 atoms): 2 s on 4 vCPUs (Intel Xeon).", "phonopy, phonon dispersion from given force constants (20 atoms): 2 s on 4 vCPUs (Intel Xeon).", "Together these used 28 vCPU-hours."]}}